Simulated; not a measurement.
{"subject": "A step of wet etching: the Si–N bond of SiF₃–NHSi(CH₃)₃, attacked in water by HF₂⁻, with 3 further water molecules", "context": "The cluster is a free molecule that stands for one site of SiCN, with no lattice to hold it. The etchant is met in buffered and dilute HF. Clusters and etchants are crossed systematically, so this needn't be a workable etch, and one step's rate isn't a film's etch rate.", "cluster_smiles": "C[Si](C)(C)[NH:2][Si:1](F)(F)F", "etchant_smiles": "[F-:3].F", "numbered_atoms": "1 is the centre, 2 leaves it, and 3 or an atom like it attacks. Protons on N, O, S and halogens are free to move, so the names are of the starting forms.", "total_charge": -1, "method": {"search": "A learned potential (OrbMol-v2), with a correction for the solvent that we fitted to DFT, searched at random for the complexes, intermediates and saddles, with protons passing directly or by way of the other molecules. It kept only paths on which the named etchant breaks the named bond, though a water may bind the centre too, and which leave the cluster's other bonds whole. So an attack by another of the molecules, on another bond or on a capping group may be faster. Most of that search ran on a quicker network that we taught to copy the potential, which then refined the lowest. All structures are closed shells, so no path by way of radicals, or of the solid's own electrons and holes, was searched.", "structures_and_vibrations": "B3LYP-D4 in PySCF, in a C-PCM continuum of water with SMD's radii (but at least 2 Å for metals), then converged the lowest candidates, followed each saddle downhill to both its ends by relaxations in short steps, and gave the vibrations, by differences of its forces. Its basis is def2-SVP on H to F, and def2-TZVP on heavier atoms without the main groups' f functions, with diffuse functions on N, chalcogens and halogens. Every structure, vibration and energy here is from DFT or beyond. ", "energies": "Final energies are single points by PySCF, in the def2-TZVPD basis with density fitting, in SMD's continuum of water at 25 °C, with SMD18's radii for Br and I and at least 2 Å for each metal. Elements past Kr have def2's scalar-relativistic core potentials, and there is no other relativity, no spin–orbit coupling and no counterpoise correction. The second continuum is C-PCM, with 1.2 times the van der Waals radii (1.32 Å for H, and at least 2.4 Å for metals) and no surface tensions. The values in a vacuum are on the same structures. There most ions with two or more negative charges don't bind their last electrons, which only the basis holds in. CCSD(T) is a composite estimate of its basis limit in a vacuum, with ωB97M-V's solvation energy added: Hartree–Fock in quadruple zeta, MP2's correlation extrapolated from triple and quadruple zeta (both by PySCF), and Psi4's DLPNO-CCSD(T) less its local MP2 in triple zeta, with its normal cut-offs, but for a tight one on pairs and looser ones on triples. The bases are jun-cc-pV(n+d)Z for H, B to F and Al to Cl, cc-pwCVnZ for the d block, and aug-cc-pwCVnZ less its highest diffuse shell for the heavier p block, with core potentials from Cu on. The d block's outer cores and the heavier p block's d shells are correlated, and other cores are frozen. On 14 small reactions of ours, the local approximation was 0.014 eV (0.6% of their mean size) from canonical CCSD(T) on average, and at most 0.04 eV (3%), and bound every complex a little too weakly.", "charges_and_bond_orders": "Charges, Wiberg's bond orders (both in intrinsic atomic orbitals) and frontier levels are ωB97M-V's in SMD. Atoms are numbered by their lines in that point's own structure, and angles are in degrees.", "free_energies": "A free energy adds to each method's energy the zero-point and thermal terms of a rigid rotor and harmonic oscillator, with Grimme's free-rotor entropy for soft modes, at 1 mol/L. Each state is the lowest arrangement that was found for it, with no symmetry number or entropy of conformers, so values are for one bond. Changes of conformer and of hydrogen bonds, the moves of protons away from an intermediate's centre or within the reactants' and products' complexes, and a metal's uptake of water are all taken to be fast.", "barriers_and_rates": "The barrier is the largest rise in free energy along the path, from the separate reactants, their complex, or any intermediate that is reached before that rise's top. B3LYP-D4, with estimated thermal terms, judges which minima off the path are so reached. But where such a minimum seemed deep enough to raise the barrier, and its way in lay within about 30 kJ/mol of that top, ωB97M-V at 25 °C settles it for all methods. Every method's barrier is along the path that is lowest by ωB97M-V, which needn't be its own lowest. Rates are Eyring's, with no tunnelling or recrossing. The continuum is that of pure water at 25 °C at every temperature, which is a rough stand-in for a hot or concentrated bath, and its own entropy is counted in the energy. Bringing molecules together costs a gas's entropy here, so a barrier from the separate reactants probably grows too fast with temperature, by roughly 15 kJ/mol in 100 K, and these rates give no reliable activation energy."}, "known_errors": "These calculations missed their check against measurements, in every method. On 31 measured rates of molecules in water, ωB97M-V's barriers are 13 kJ/mol (17%) off on average, which is over a hundredfold in rate. It orders 49 of 53 clearly different pairs of molecules' rates rightly, but its differences are about as far off as the measured ones are large. Against 19 etch rates of Si, Ge and their compounds, each taken as one site's barrier, it's 27 kJ/mol (30%) off, and orders only 16 of 21 clear pairs rightly, so it doesn't predict selectivities. Its 22 activation energies are 30 kJ/mol (51%) too low on average. No molecule tested an oxidation, fluoride's attack on Si, or any bond of Si or Ge but Si–O, and nothing tested HfO₂, ZrO₂, a low-k film or any III–V compound but AlN. For Si–N bonds, ωB97M-V's barriers are 38 kJ/mol (40%) too low on average against six etch rates of silicon nitride, and they wrongly make it faster than silica in dilute HF. In our own tests, three new searches in place of the one, with an earlier and less thorough way of following them up, moved 102 barriers by 4 kJ/mol (6%) on average, 13 of them by over 10, and by at most 26. Converging and vibrating the structures again in a triple-zeta basis on every atom moved 21 smaller cases' barriers by 1.2 kJ/mol (1.4%) on average, and by at most 4. The forces leave out the grid's response. Adding it, on a finer grid, moved 34 structures' free energies by 0.3 kJ/mol on average (0.4% of a typical barrier), and by at most 3.", "separate_reactants": {"about": "The zero of every level is the cluster alone at 1 mol/L, and the etchant together with its waters at 1 mol/L, each in the continuum. The etchant's waters are arranged as in a further search, for forms with fewer hydrogen bonds, whose softer vibrations lower the free energy. ", "cluster": {"centre": "Si6", "centre's_charge": 2.07, "centre's_neighbours": [{"atoms": "Si6–N5", "group": "NH(Si), which leaves", "length_ang": 1.658, "bond_order": 0.89, "charge": -1.21, "hydrogen_bonds_accepted": 0}, {"atoms": "Si6–F7", "group": "F", "length_ang": 1.595, "bond_order": 0.66, "charge": -0.57, "hydrogen_bonds_accepted": 0, "angle_from_the_leaving_atom": 111}, {"atoms": "Si6–F8", "group": "F", "length_ang": 1.598, "bond_order": 0.64, "charge": -0.58, "hydrogen_bonds_accepted": 0, "angle_from_the_leaving_atom": 115}, {"atoms": "Si6–F9", "group": "F", "length_ang": 1.598, "bond_order": 0.64, "charge": -0.58, "hydrogen_bonds_accepted": 0, "angle_from_the_leaving_atom": 115}], "highest_filled_eV": -10.01, "lowest_empty_eV": 0.775}, "etchant_with_its_waters": {"molecules": "HF₂⁻ + 3 H₂O", "highest_filled_eV": -11.33, "imaginary_modes_counted_as_real_per_cm": ["52i"]}}, "mechanism": "associative: the centre takes a new group, and the bond breaks afterwards", "lowest_path_found": [{"point": "the reactants' complex", "molecules": "Si₂C₃H₁₀NF₃ + HF₂⁻ + 3 H₂O", "free_energy_at_25_C_kJ_per_mol": {"ωB97M-V": 41.4, "PBE0-D3(BJ)": 37.3, "r²SCAN-D4": 32.1, "LC-ωPBE-D3(BJ)": 44.5, "ωB97M-V in C-PCM": 39.3}, "energy_without_thermal_terms_by_ωB97M-V_kJ_per_mol": -31.9, "centre": "Si6", "centre's_charge": 2.06, "centre's_neighbours": [{"atoms": "Si6–N5", "group": "NH(Si), which leaves", "length_ang": 1.66, "bond_order": 0.88, "charge": -1.21, "hydrogen_bonds_accepted": 1}, {"atoms": "Si6–F7", "group": "F", "length_ang": 1.598, "bond_order": 0.64, "charge": -0.57, "hydrogen_bonds_accepted": 0, "angle_from_the_leaving_atom": 114}, {"atoms": "Si6–F8", "group": "F", "length_ang": 1.593, "bond_order": 0.66, "charge": -0.57, "hydrogen_bonds_accepted": 0, "angle_from_the_leaving_atom": 113}, {"atoms": "Si6–F9", "group": "F", "length_ang": 1.598, "bond_order": 0.64, "charge": -0.57, "hydrogen_bonds_accepted": 0, "angle_from_the_leaving_atom": 115}]}, {"point": "saddle 1", "what": "Between the two ends of its descents, Si6–F11 forms and H25 moves from F11 to F10.", "unstable_mode_per_cm": "153i", "that_mode_mostly_changes": ["Si6–F11"], "free_energy_at_25_C_kJ_per_mol": {"ωB97M-V": 37.6, "PBE0-D3(BJ)": 41.2, "r²SCAN-D4": 31.8, "LC-ωPBE-D3(BJ)": 45.7, "ωB97M-V in C-PCM": 39.6}, "energy_without_thermal_terms_by_ωB97M-V_kJ_per_mol": -37.5, "note": "By ωB97M-V, with the thermal terms, it lies under a neighbouring minimum, and so is no barrier from that side.", "centre": "Si6", "centre's_charge": 2.02, "centre's_neighbours": [{"atoms": "Si6–N5", "group": "NH(Si), which leaves", "length_ang": 1.68, "bond_order": 0.85, "charge": -1.18, "hydrogen_bonds_accepted": 1}, {"atoms": "Si6–F7", "group": "F", "length_ang": 1.625, "bond_order": 0.59, "charge": -0.6, "hydrogen_bonds_accepted": 0, "angle_from_the_leaving_atom": 102}, {"atoms": "Si6–F8", "group": "F", "length_ang": 1.602, "bond_order": 0.64, "charge": -0.58, "hydrogen_bonds_accepted": 0, "angle_from_the_leaving_atom": 121}, {"atoms": "Si6–F9", "group": "F", "length_ang": 1.603, "bond_order": 0.64, "charge": -0.58, "hydrogen_bonds_accepted": 0, "angle_from_the_leaving_atom": 120}, {"atoms": "Si6–F11", "group": "F", "length_ang": 2.33, "bond_order": 0.17, "charge": -0.6, "hydrogen_bonds_accepted": 1, "angle_from_the_leaving_atom": 82}], "other_changing_bonds": [{"atoms": "F10–H25", "length_ang": 1.124, "bond_order": 0.43}, {"atoms": "F11–H25", "length_ang": 1.162, "bond_order": 0.39}], "other_imaginary_modes_counted_as_real_per_cm": ["24i"]}, {"point": "intermediate 1", "what": "an adduct", "molecules": "Si₂C₃H₁₀NF₄⁻ + HF + 3 H₂O", "free_energy_at_25_C_kJ_per_mol": {"ωB97M-V": -3.1, "PBE0-D3(BJ)": 0.5, "r²SCAN-D4": -9.5, "LC-ωPBE-D3(BJ)": 3.4, "ωB97M-V in C-PCM": -2.3}, "energy_without_thermal_terms_by_ωB97M-V_kJ_per_mol": -85.0, "centre": "Si6", "centre's_charge": 1.99, "centre's_neighbours": [{"atoms": "Si6–N5", "group": "NH(Si), which leaves", "length_ang": 1.722, "bond_order": 0.76, "charge": -1.17, "hydrogen_bonds_accepted": 1}, {"atoms": "Si6–F7", "group": "F", "length_ang": 1.728, "bond_order": 0.48, "charge": -0.63, "hydrogen_bonds_accepted": 1, "angle_from_the_leaving_atom": 92}, {"atoms": "Si6–F8", "group": "F", "length_ang": 1.643, "bond_order": 0.59, "charge": -0.6, "hydrogen_bonds_accepted": 0, "angle_from_the_leaving_atom": 123}, {"atoms": "Si6–F9", "group": "F", "length_ang": 1.71, "bond_order": 0.49, "charge": -0.62, "hydrogen_bonds_accepted": 1, "angle_from_the_leaving_atom": 92}, {"atoms": "Si6–F11", "group": "F", "length_ang": 1.637, "bond_order": 0.6, "charge": -0.6, "hydrogen_bonds_accepted": 0, "angle_from_the_leaving_atom": 123}]}, {"point": "saddle 2", "what": "Between the two ends of its descents, H24 moves from O14 to N5 and H31 moves from F11 to O14.", "unstable_mode_per_cm": "898i", "that_mode_mostly_changes": ["N5–H24", "O14–H24"], "free_energy_at_25_C_kJ_per_mol": {"ωB97M-V": 16.9, "PBE0-D3(BJ)": 12.5, "r²SCAN-D4": 0.0, "LC-ωPBE-D3(BJ)": 16.6, "ωB97M-V in C-PCM": 25.6}, "energy_without_thermal_terms_by_ωB97M-V_kJ_per_mol": -58.2, "centre": "Si6", "centre's_charge": 2.02, "centre's_neighbours": [{"atoms": "Si6–N5", "group": "NH(Si), which leaves", "length_ang": 1.77, "bond_order": 0.66, "charge": -1.08, "hydrogen_bonds_accepted": 1}, {"atoms": "Si6–F7", "group": "F", "length_ang": 1.632, "bond_order": 0.61, "charge": -0.59, "hydrogen_bonds_accepted": 0, "angle_from_the_leaving_atom": 123}, {"atoms": "Si6–F8", "group": "F", "length_ang": 1.707, "bond_order": 0.5, "charge": -0.62, "hydrogen_bonds_accepted": 1, "angle_from_the_leaving_atom": 91}, {"atoms": "Si6–F9", "group": "F", "length_ang": 1.682, "bond_order": 0.52, "charge": -0.64, "hydrogen_bonds_accepted": 0, "angle_from_the_leaving_atom": 91}, {"atoms": "Si6–F10", "group": "F", "length_ang": 1.644, "bond_order": 0.59, "charge": -0.58, "hydrogen_bonds_accepted": 1, "angle_from_the_leaving_atom": 121}], "other_changing_bonds": [{"atoms": "N5–H24", "length_ang": 1.346, "bond_order": 0.38}, {"atoms": "F11–H31", "length_ang": 1.339, "bond_order": 0.26}, {"atoms": "O14–H24", "length_ang": 1.18, "bond_order": 0.46}, {"atoms": "O14–H31", "length_ang": 1.068, "bond_order": 0.58}]}, {"point": "intermediate 2", "what": "an adduct", "molecules": "Si₂C₃H₁₁NF₄ + F⁻ + 3 H₂O", "free_energy_at_25_C_kJ_per_mol": {"ωB97M-V": -6.4, "PBE0-D3(BJ)": -4.0, "r²SCAN-D4": -14.2, "LC-ωPBE-D3(BJ)": -3.9, "ωB97M-V in C-PCM": -2.2}, "energy_without_thermal_terms_by_ωB97M-V_kJ_per_mol": -90.0, "centre": "Si6", "centre's_charge": 2.04, "centre's_neighbours": [{"atoms": "Si6–N5", "group": "NH₂(Si), which leaves", "length_ang": 1.809, "bond_order": 0.59, "charge": -0.98, "hydrogen_bonds_accepted": 0}, {"atoms": "Si6–F7", "group": "F", "length_ang": 1.631, "bond_order": 0.61, "charge": -0.59, "hydrogen_bonds_accepted": 0, "angle_from_the_leaving_atom": 120}, {"atoms": "Si6–F8", "group": "F", "length_ang": 1.688, "bond_order": 0.52, "charge": -0.62, "hydrogen_bonds_accepted": 1, "angle_from_the_leaving_atom": 90}, {"atoms": "Si6–F9", "group": "F", "length_ang": 1.68, "bond_order": 0.53, "charge": -0.64, "hydrogen_bonds_accepted": 0, "angle_from_the_leaving_atom": 90}, {"atoms": "Si6–F10", "group": "F", "length_ang": 1.629, "bond_order": 0.62, "charge": -0.59, "hydrogen_bonds_accepted": 0, "angle_from_the_leaving_atom": 119}]}, {"point": "saddle 3", "what": "Between the two ends of its descents, Si6–O12 forms.", "unstable_mode_per_cm": "66i", "that_mode_mostly_changes": ["Si6–O12"], "free_energy_at_25_C_kJ_per_mol": {"ωB97M-V": -4.5, "PBE0-D3(BJ)": 2.1, "r²SCAN-D4": -10.8, "LC-ωPBE-D3(BJ)": 0.3, "ωB97M-V in C-PCM": 6.6}, "energy_without_thermal_terms_by_ωB97M-V_kJ_per_mol": -88.4, "centre": "Si6", "centre's_charge": 2.04, "centre's_neighbours": [{"atoms": "Si6–N5", "group": "NH₂(Si), which leaves", "length_ang": 1.895, "bond_order": 0.51, "charge": -0.95, "hydrogen_bonds_accepted": 0}, {"atoms": "Si6–F7", "group": "F", "length_ang": 1.645, "bond_order": 0.58, "charge": -0.59, "hydrogen_bonds_accepted": 1, "angle_from_the_leaving_atom": 87}, {"atoms": "Si6–F8", "group": "F", "length_ang": 1.621, "bond_order": 0.6, "charge": -0.6, "hydrogen_bonds_accepted": 0, "angle_from_the_leaving_atom": 94}, {"atoms": "Si6–F9", "group": "F", "length_ang": 1.636, "bond_order": 0.58, "charge": -0.59, "hydrogen_bonds_accepted": 0, "angle_from_the_leaving_atom": 88}, {"atoms": "Si6–F10", "group": "F", "length_ang": 1.663, "bond_order": 0.57, "charge": -0.62, "hydrogen_bonds_accepted": 0, "angle_from_the_leaving_atom": 171}, {"atoms": "Si6–O12", "group": "OH₂", "length_ang": 3.198, "bond_order": 0.04, "charge": -0.84, "hydrogen_bonds_accepted": 0, "angle_from_the_leaving_atom": 85}]}, {"point": "intermediate 3", "what": "an adduct", "molecules": "Si₂C₃H₁₃NOF₄ + F⁻ + 2 H₂O", "free_energy_at_25_C_kJ_per_mol": {"ωB97M-V": -37.7, "PBE0-D3(BJ)": -29.8, "r²SCAN-D4": -45.9, "LC-ωPBE-D3(BJ)": -34.5, "ωB97M-V in C-PCM": -37.5}, "energy_without_thermal_terms_by_ωB97M-V_kJ_per_mol": -137.3, "centre": "Si6", "centre's_charge": 1.97, "centre's_neighbours": [{"atoms": "Si6–N5", "group": "NH₂(Si), which leaves", "length_ang": 1.953, "bond_order": 0.45, "charge": -0.93, "hydrogen_bonds_accepted": 0}, {"atoms": "Si6–F7", "group": "F", "length_ang": 1.692, "bond_order": 0.51, "charge": -0.65, "hydrogen_bonds_accepted": 0, "angle_from_the_leaving_atom": 87}, {"atoms": "Si6–F8", "group": "F", "length_ang": 1.685, "bond_order": 0.53, "charge": -0.64, "hydrogen_bonds_accepted": 0, "angle_from_the_leaving_atom": 178}, {"atoms": "Si6–F9", "group": "F", "length_ang": 1.687, "bond_order": 0.51, "charge": -0.64, "hydrogen_bonds_accepted": 0, "angle_from_the_leaving_atom": 90}, {"atoms": "Si6–F10", "group": "F", "length_ang": 1.686, "bond_order": 0.52, "charge": -0.64, "hydrogen_bonds_accepted": 0, "angle_from_the_leaving_atom": 89}, {"atoms": "Si6–O14", "group": "OH₂", "length_ang": 1.845, "bond_order": 0.44, "charge": -0.74, "hydrogen_bonds_accepted": 0, "angle_from_the_leaving_atom": 89}]}, {"point": "saddle 4", "what": "Between the two ends of its descents, Si6–N5 breaks and H26 moves from O12 to F10.", "unstable_mode_per_cm": "50i", "that_mode_mostly_changes": ["N5–Si6"], "free_energy_at_25_C_kJ_per_mol": {"ωB97M-V": -5.4, "PBE0-D3(BJ)": 2.4, "r²SCAN-D4": -12.9, "LC-ωPBE-D3(BJ)": 4.2, "ωB97M-V in C-PCM": -6.3}, "energy_without_thermal_terms_by_ωB97M-V_kJ_per_mol": -86.0, "centre": "Si6", "centre's_charge": 2.04, "centre's_neighbours": [{"atoms": "Si6–N5", "group": "NH₂(Si), which leaves", "length_ang": 3.267, "bond_order": 0.04, "charge": -1.01, "hydrogen_bonds_accepted": 0}, {"atoms": "Si6–F7", "group": "F", "length_ang": 1.636, "bond_order": 0.59, "charge": -0.61, "hydrogen_bonds_accepted": 0, "angle_from_the_leaving_atom": 176}, {"atoms": "Si6–F8", "group": "F", "length_ang": 1.645, "bond_order": 0.59, "charge": -0.61, "hydrogen_bonds_accepted": 0, "angle_from_the_leaving_atom": 71}, {"atoms": "Si6–F9", "group": "F", "length_ang": 1.682, "bond_order": 0.53, "charge": -0.65, "hydrogen_bonds_accepted": 0, "angle_from_the_leaving_atom": 83}, {"atoms": "Si6–F11", "group": "F", "length_ang": 1.686, "bond_order": 0.53, "charge": -0.64, "hydrogen_bonds_accepted": 0, "angle_from_the_leaving_atom": 89}, {"atoms": "Si6–O12", "group": "OH", "length_ang": 1.686, "bond_order": 0.65, "charge": -0.84, "hydrogen_bonds_accepted": 1, "angle_from_the_leaving_atom": 71}], "other_changing_bonds": [{"atoms": "F10–H26", "length_ang": 1.035, "bond_order": 0.53}, {"atoms": "O12–H26", "length_ang": 1.36, "bond_order": 0.28}]}, {"point": "the products' complex", "molecules": "SiHOF₅²⁻ + SiC₃H₁₂N⁺ + 2 H₂O", "free_energy_at_25_C_kJ_per_mol": {"ωB97M-V": -76.3, "PBE0-D3(BJ)": -64.2, "r²SCAN-D4": -82.9, "LC-ωPBE-D3(BJ)": -68.3, "ωB97M-V in C-PCM": -73.2}, "energy_without_thermal_terms_by_ωB97M-V_kJ_per_mol": -168.6, "centre": "Si6", "centre's_charge": 1.98, "centre's_neighbours": [{"atoms": "Si6–N5", "group": "NH₃(Si), which leaves", "length_ang": 3.808, "bond_order": 0, "charge": -0.79, "hydrogen_bonds_accepted": 0}, {"atoms": "Si6–F7", "group": "F", "length_ang": 1.709, "bond_order": 0.5, "charge": -0.66, "hydrogen_bonds_accepted": 0}, {"atoms": "Si6–F8", "group": "F", "length_ang": 1.729, "bond_order": 0.47, "charge": -0.62, "hydrogen_bonds_accepted": 1}, {"atoms": "Si6–F9", "group": "F", "length_ang": 1.709, "bond_order": 0.51, "charge": -0.66, "hydrogen_bonds_accepted": 0}, {"atoms": "Si6–F10", "group": "F", "length_ang": 1.744, "bond_order": 0.46, "charge": -0.63, "hydrogen_bonds_accepted": 1}, {"atoms": "Si6–F11", "group": "F", "length_ang": 1.71, "bond_order": 0.5, "charge": -0.67, "hydrogen_bonds_accepted": 0}, {"atoms": "Si6–O14", "group": "OH", "length_ang": 1.76, "bond_order": 0.55, "charge": -0.91, "hydrogen_bonds_accepted": 1}], "imaginary_modes_counted_as_real_per_cm": ["15i"]}], "barrier": {"at_25_C_kJ_per_mol": {"ωB97M-V": 41.4, "PBE0-D3(BJ)": 41.2, "r²SCAN-D4": 33.1, "LC-ωPBE-D3(BJ)": 45.7, "ωB97M-V in C-PCM": 39.6}, "range_over_the_methods_kJ_per_mol": 12.6, "that_range_as_percent_of_ωB97M-V's_barrier": 30, "by_ωB97M-V_it_runs": "from the separate reactants to the reactants' complex", "its_parts_by_ωB97M-V_kJ_per_mol": {"energy_in_a_vacuum": -64.5, "the_continuum": 32.6, "zero_point_energy": 10.5, "thermal_enthalpy": -3.9, "minus_T_times_entropy": 66.7}, "the_same_rise_by_the_structures'_B3LYP-D4_kJ_per_mol": 36.2}, "rates": [{"celsius": 25, "barrier_by_ωB97M-V_kJ_per_mol": 41.4, "log10_of_the_rate_per_second_with_1_mol_per_L_of_etchant": {"ωB97M-V": 5.5, "PBE0-D3(BJ)": 5.6, "r²SCAN-D4": 7.0, "LC-ωPBE-D3(BJ)": 4.8, "ωB97M-V in C-PCM": 5.9}}, {"celsius": 80, "barrier_by_ωB97M-V_kJ_per_mol": 53.5, "log10_of_the_rate_per_second_with_1_mol_per_L_of_etchant": {"ωB97M-V": 4.9, "PBE0-D3(BJ)": 4.9, "r²SCAN-D4": 6.3, "LC-ωPBE-D3(BJ)": 4.3, "ωB97M-V in C-PCM": 5.2}}], "another_path": {"mechanism": "associative: the centre takes a new group, and the bond breaks afterwards", "points": ["the reactants' complex", {"point": "held point 1", "what": "No lower saddle was found for this part, in which Si6–O14 forms. In its place this is the structure relaxed with Si6–O14 held apart, from which DFT falls to the bonded side when it's let go.", "force_left_on_that_bond_eV_per_ang": 0.04, "free_energy_at_25_C_kJ_per_mol": {"ωB97M-V": 39.2, "PBE0-D3(BJ)": 39.1, "r²SCAN-D4": 33.1, "LC-ωPBE-D3(BJ)": 44.0, "ωB97M-V in C-PCM": 45.8}, "energy_without_thermal_terms_by_ωB97M-V_kJ_per_mol": -34.1, "note": "By ωB97M-V, with the thermal terms, it lies under a neighbouring minimum, and so is no barrier from that side.", "centre": "Si6", "centre's_charge": 2.06, "centre's_neighbours": [{"atoms": "Si6–N5", "group": "NH(Si), which leaves", "length_ang": 1.665, "bond_order": 0.87, "charge": -1.19, "hydrogen_bonds_accepted": 1}, {"atoms": "Si6–F7", "group": "F", "length_ang": 1.596, "bond_order": 0.64, "charge": -0.57, "hydrogen_bonds_accepted": 0, "angle_from_the_leaving_atom": 109}, {"atoms": "Si6–F8", "group": "F", "length_ang": 1.593, "bond_order": 0.65, "charge": -0.57, "hydrogen_bonds_accepted": 0, "angle_from_the_leaving_atom": 115}, {"atoms": "Si6–F9", "group": "F", "length_ang": 1.596, "bond_order": 0.65, "charge": -0.57, "hydrogen_bonds_accepted": 0, "angle_from_the_leaving_atom": 117}, {"atoms": "Si6–O14", "group": "OH₂", "length_ang": 3.369, "bond_order": 0, "charge": -0.84, "hydrogen_bonds_accepted": 0, "angle_from_the_leaving_atom": 76}]}, {"point": "intermediate 4", "what": "an adduct", "molecules": "Si₂C₃H₁₂NOF₃ + HF₂⁻ + 2 H₂O", "free_energy_at_25_C_kJ_per_mol": {"ωB97M-V": 32.1, "PBE0-D3(BJ)": 30.5, "r²SCAN-D4": 20.1, "LC-ωPBE-D3(BJ)": 33.8, "ωB97M-V in C-PCM": 27.2}, "energy_without_thermal_terms_by_ωB97M-V_kJ_per_mol": -52.4, "centre": "Si6", "centre's_charge": 1.97, "centre's_neighbours": [{"atoms": "Si6–N5", "group": "NH(Si), which leaves", "length_ang": 1.719, "bond_order": 0.78, "charge": -1.17, "hydrogen_bonds_accepted": 1}, {"atoms": "Si6–F7", "group": "F", "length_ang": 1.693, "bond_order": 0.52, "charge": -0.65, "hydrogen_bonds_accepted": 0, "angle_from_the_leaving_atom": 94}, {"atoms": "Si6–F8", "group": "F", "length_ang": 1.643, "bond_order": 0.6, "charge": -0.6, "hydrogen_bonds_accepted": 0, "angle_from_the_leaving_atom": 124}, {"atoms": "Si6–F9", "group": "F", "length_ang": 1.691, "bond_order": 0.5, "charge": -0.64, "hydrogen_bonds_accepted": 0, "angle_from_the_leaving_atom": 93}, {"atoms": "Si6–O14", "group": "OH₂", "length_ang": 1.752, "bond_order": 0.54, "charge": -0.73, "hydrogen_bonds_accepted": 0, "angle_from_the_leaving_atom": 121}]}, {"point": "saddle 5", "what": "Between the two ends of its descents, H26 moves from O14 to O12, H28 moves from O12 to O13 and H30 moves from F10 to F11.", "unstable_mode_per_cm": "352i", "that_mode_mostly_changes": ["O14–H26", "O12–H26"], "free_energy_at_25_C_kJ_per_mol": {"ωB97M-V": 41.5, "PBE0-D3(BJ)": 35.9, "r²SCAN-D4": 23.0, "LC-ωPBE-D3(BJ)": 40.1, "ωB97M-V in C-PCM": 40.7}, "energy_without_thermal_terms_by_ωB97M-V_kJ_per_mol": -38.7, "centre": "Si6", "centre's_charge": 1.96, "centre's_neighbours": [{"atoms": "Si6–N5", "group": "NH(Si), which leaves", "length_ang": 1.73, "bond_order": 0.76, "charge": -1.17, "hydrogen_bonds_accepted": 1}, {"atoms": "Si6–F7", "group": "F", "length_ang": 1.707, "bond_order": 0.5, "charge": -0.66, "hydrogen_bonds_accepted": 0, "angle_from_the_leaving_atom": 93}, {"atoms": "Si6–F8", "group": "F", "length_ang": 1.648, "bond_order": 0.59, "charge": -0.6, "hydrogen_bonds_accepted": 0, "angle_from_the_leaving_atom": 123}, {"atoms": "Si6–F9", "group": "F", "length_ang": 1.701, "bond_order": 0.49, "charge": -0.65, "hydrogen_bonds_accepted": 0, "angle_from_the_leaving_atom": 92}, {"atoms": "Si6–O14", "group": "OH", "length_ang": 1.714, "bond_order": 0.61, "charge": -0.82, "hydrogen_bonds_accepted": 1, "angle_from_the_leaving_atom": 121}], "other_changing_bonds": [{"atoms": "F10–H30", "length_ang": 1.121, "bond_order": 0.43}, {"atoms": "F11–H30", "length_ang": 1.166, "bond_order": 0.39}, {"atoms": "O12–H26", "length_ang": 1.146, "bond_order": 0.48}, {"atoms": "O12–H28", "length_ang": 1.032, "bond_order": 0.65}, {"atoms": "O13–H28", "length_ang": 1.552, "bond_order": 0.19}, {"atoms": "O14–H26", "length_ang": 1.286, "bond_order": 0.34}]}, {"point": "intermediate 5", "what": "an adduct", "molecules": "Si₂C₃H₁₁NOF₃⁻ + 2 HF + 2 H₂O", "free_energy_at_25_C_kJ_per_mol": {"ωB97M-V": 26.4, "PBE0-D3(BJ)": 26.1, "r²SCAN-D4": 19.4, "LC-ωPBE-D3(BJ)": 27.2, "ωB97M-V in C-PCM": 20.1}, "energy_without_thermal_terms_by_ωB97M-V_kJ_per_mol": -51.7, "centre": "Si6", "centre's_charge": 1.96, "centre's_neighbours": [{"atoms": "Si6–N5", "group": "NH(Si), which leaves", "length_ang": 1.758, "bond_order": 0.69, "charge": -1.12, "hydrogen_bonds_accepted": 1}, {"atoms": "Si6–F7", "group": "F", "length_ang": 1.7, "bond_order": 0.51, "charge": -0.65, "hydrogen_bonds_accepted": 0, "angle_from_the_leaving_atom": 92}, {"atoms": "Si6–F8", "group": "F", "length_ang": 1.645, "bond_order": 0.59, "charge": -0.6, "hydrogen_bonds_accepted": 0, "angle_from_the_leaving_atom": 119}, {"atoms": "Si6–F9", "group": "F", "length_ang": 1.725, "bond_order": 0.47, "charge": -0.62, "hydrogen_bonds_accepted": 1, "angle_from_the_leaving_atom": 90}, {"atoms": "Si6–O14", "group": "OH", "length_ang": 1.674, "bond_order": 0.68, "charge": -0.85, "hydrogen_bonds_accepted": 1, "angle_from_the_leaving_atom": 123}]}, {"point": "saddle 6", "what": "Between the two ends of its descents, H31 moves from O13 to N5.", "unstable_mode_per_cm": "556i", "that_mode_mostly_changes": ["N5–H31", "O13–H31"], "free_energy_at_25_C_kJ_per_mol": {"ωB97M-V": 35.0, "PBE0-D3(BJ)": 26.8, "r²SCAN-D4": 16.6, "LC-ωPBE-D3(BJ)": 31.8, "ωB97M-V in C-PCM": 32.3}, "energy_without_thermal_terms_by_ωB97M-V_kJ_per_mol": -44.9, "centre": "Si6", "centre's_charge": 1.97, "centre's_neighbours": [{"atoms": "Si6–N5", "group": "NH(Si), which leaves", "length_ang": 1.776, "bond_order": 0.66, "charge": -1.09, "hydrogen_bonds_accepted": 1}, {"atoms": "Si6–F7", "group": "F", "length_ang": 1.695, "bond_order": 0.49, "charge": -0.65, "hydrogen_bonds_accepted": 0, "angle_from_the_leaving_atom": 91}, {"atoms": "Si6–F8", "group": "F", "length_ang": 1.643, "bond_order": 0.59, "charge": -0.6, "hydrogen_bonds_accepted": 0, "angle_from_the_leaving_atom": 120}, {"atoms": "Si6–F9", "group": "F", "length_ang": 1.716, "bond_order": 0.5, "charge": -0.66, "hydrogen_bonds_accepted": 0, "angle_from_the_leaving_atom": 91}, {"atoms": "Si6–O14", "group": "OH", "length_ang": 1.68, "bond_order": 0.69, "charge": -0.88, "hydrogen_bonds_accepted": 1, "angle_from_the_leaving_atom": 122}], "other_changing_bonds": [{"atoms": "N5–H31", "length_ang": 1.405, "bond_order": 0.33}, {"atoms": "O13–H31", "length_ang": 1.141, "bond_order": 0.5}]}, {"point": "intermediate 6", "what": "an adduct", "molecules": "Si₂C₃H₁₂NOF₃ + HF₂⁻ + 2 H₂O", "free_energy_at_25_C_kJ_per_mol": {"ωB97M-V": -5.2, "PBE0-D3(BJ)": -3.9, "r²SCAN-D4": -12.7, "LC-ωPBE-D3(BJ)": -5.3, "ωB97M-V in C-PCM": -3.1}, "energy_without_thermal_terms_by_ωB97M-V_kJ_per_mol": -89.9, "centre": "Si6", "centre's_charge": 1.99, "centre's_neighbours": [{"atoms": "Si6–N5", "group": "NH₂(Si), which leaves", "length_ang": 1.828, "bond_order": 0.56, "charge": -0.96, "hydrogen_bonds_accepted": 0}, {"atoms": "Si6–F7", "group": "F", "length_ang": 1.697, "bond_order": 0.51, "charge": -0.65, "hydrogen_bonds_accepted": 0, "angle_from_the_leaving_atom": 89}, {"atoms": "Si6–F8", "group": "F", "length_ang": 1.636, "bond_order": 0.61, "charge": -0.59, "hydrogen_bonds_accepted": 0, "angle_from_the_leaving_atom": 118}, {"atoms": "Si6–F9", "group": "F", "length_ang": 1.684, "bond_order": 0.51, "charge": -0.65, "hydrogen_bonds_accepted": 0, "angle_from_the_leaving_atom": 89}, {"atoms": "Si6–O14", "group": "OH", "length_ang": 1.663, "bond_order": 0.73, "charge": -0.88, "hydrogen_bonds_accepted": 1, "angle_from_the_leaving_atom": 120}]}, {"point": "saddle 7", "what": "Between the two ends of its descents, Si6–F11 forms.", "unstable_mode_per_cm": "80i", "that_mode_mostly_changes": ["Si6–F11"], "free_energy_at_25_C_kJ_per_mol": {"ωB97M-V": 13.8, "PBE0-D3(BJ)": 23.4, "r²SCAN-D4": 10.3, "LC-ωPBE-D3(BJ)": 17.8, "ωB97M-V in C-PCM": 17.2}, "energy_without_thermal_terms_by_ωB97M-V_kJ_per_mol": -70.6, "centre": "Si6", "centre's_charge": 1.97, "centre's_neighbours": [{"atoms": "Si6–N5", "group": "NH₂(Si), which leaves", "length_ang": 1.892, "bond_order": 0.51, "charge": -0.92, "hydrogen_bonds_accepted": 0}, {"atoms": "Si6–F7", "group": "F", "length_ang": 1.656, "bond_order": 0.58, "charge": -0.61, "hydrogen_bonds_accepted": 0, "angle_from_the_leaving_atom": 149}, {"atoms": "Si6–F8", "group": "F", "length_ang": 1.671, "bond_order": 0.53, "charge": -0.63, "hydrogen_bonds_accepted": 0, "angle_from_the_leaving_atom": 87}, {"atoms": "Si6–F9", "group": "F", "length_ang": 1.679, "bond_order": 0.53, "charge": -0.64, "hydrogen_bonds_accepted": 0, "angle_from_the_leaving_atom": 87}, {"atoms": "Si6–F11", "group": "F", "length_ang": 2.575, "bond_order": 0.11, "charge": -0.6, "hydrogen_bonds_accepted": 3, "angle_from_the_leaving_atom": 73}, {"atoms": "Si6–O14", "group": "OH", "length_ang": 1.664, "bond_order": 0.69, "charge": -0.93, "hydrogen_bonds_accepted": 0, "angle_from_the_leaving_atom": 106}]}, {"point": "intermediate 7", "what": "an adduct", "molecules": "Si₂C₃H₁₂NOF₄⁻ + HF + 2 H₂O", "free_energy_at_25_C_kJ_per_mol": {"ωB97M-V": -41.1, "PBE0-D3(BJ)": -29.7, "r²SCAN-D4": -45.2, "LC-ωPBE-D3(BJ)": -37.1, "ωB97M-V in C-PCM": -34.4}, "energy_without_thermal_terms_by_ωB97M-V_kJ_per_mol": -128.2, "centre": "Si6", "centre's_charge": 1.95, "centre's_neighbours": [{"atoms": "Si6–N5", "group": "NH₂(Si), which leaves", "length_ang": 1.942, "bond_order": 0.45, "charge": -0.91, "hydrogen_bonds_accepted": 0}, {"atoms": "Si6–F7", "group": "F", "length_ang": 1.687, "bond_order": 0.52, "charge": -0.63, "hydrogen_bonds_accepted": 0, "angle_from_the_leaving_atom": 92}, {"atoms": "Si6–F8", "group": "F", "length_ang": 1.715, "bond_order": 0.48, "charge": -0.63, "hydrogen_bonds_accepted": 1, "angle_from_the_leaving_atom": 88}, {"atoms": "Si6–F9", "group": "F", "length_ang": 1.691, "bond_order": 0.53, "charge": -0.64, "hydrogen_bonds_accepted": 0, "angle_from_the_leaving_atom": 176}, {"atoms": "Si6–F10", "group": "F", "length_ang": 1.698, "bond_order": 0.5, "charge": -0.65, "hydrogen_bonds_accepted": 0, "angle_from_the_leaving_atom": 88}, {"atoms": "Si6–O14", "group": "OH", "length_ang": 1.812, "bond_order": 0.49, "charge": -0.8, "hydrogen_bonds_accepted": 2, "angle_from_the_leaving_atom": 86}]}, {"point": "saddle 8", "what": "Between the two ends of its descents, Si6–N5 breaks.", "unstable_mode_per_cm": "48i", "that_mode_mostly_changes": ["N5–Si6"], "free_energy_at_25_C_kJ_per_mol": {"ωB97M-V": -5.4, "PBE0-D3(BJ)": 3.0, "r²SCAN-D4": -10.4, "LC-ωPBE-D3(BJ)": 4.4, "ωB97M-V in C-PCM": -9.4}, "energy_without_thermal_terms_by_ωB97M-V_kJ_per_mol": -85.2, "centre": "Si6", "centre's_charge": 2.04, "centre's_neighbours": [{"atoms": "Si6–N5", "group": "NH₂(Si), which leaves", "length_ang": 3.258, "bond_order": 0.04, "charge": -1.01, "hydrogen_bonds_accepted": 0}, {"atoms": "Si6–F7", "group": "F", "length_ang": 1.636, "bond_order": 0.58, "charge": -0.61, "hydrogen_bonds_accepted": 0, "angle_from_the_leaving_atom": 176}, {"atoms": "Si6–F8", "group": "F", "length_ang": 1.702, "bond_order": 0.5, "charge": -0.62, "hydrogen_bonds_accepted": 1, "angle_from_the_leaving_atom": 85}, {"atoms": "Si6–F9", "group": "F", "length_ang": 1.643, "bond_order": 0.59, "charge": -0.61, "hydrogen_bonds_accepted": 0, "angle_from_the_leaving_atom": 69}, {"atoms": "Si6–F10", "group": "F", "length_ang": 1.688, "bond_order": 0.53, "charge": -0.64, "hydrogen_bonds_accepted": 0, "angle_from_the_leaving_atom": 89}, {"atoms": "Si6–O13", "group": "OH", "length_ang": 1.678, "bond_order": 0.68, "charge": -0.87, "hydrogen_bonds_accepted": 1, "angle_from_the_leaving_atom": 72}]}, "the products' complex"], "barrier_at_25_C_kJ_per_mol": {"ωB97M-V": 41.5, "PBE0-D3(BJ)": 39.1, "r²SCAN-D4": 34.8, "LC-ωPBE-D3(BJ)": 44.5, "ωB97M-V in C-PCM": 45.8}}, "net_reaction": {"about": "That bond's reaction with the neutral reagent, between separate molecules in the continuum with no explicit water, each at 1 mol/L but for water, which is pure. Against eight measured equilibria, ωB97M-V's net reactions are 28 kJ/mol (109%) too favourable for the four in which HF replaces a borate's OH, and 6 (47%) off on average for the rest. Against the NBS tables (Wagman et al., J. Phys. Chem. Ref. Data 11, Suppl. 2, 1982), ωB97M-V in SMD hydrates a lone HF 14 kJ/mol (43%) too weakly, and a water 4 kJ/mol (16%) too strongly, which by itself makes the side with HF too high.", "smiles": "C[Si](C)(C)N[Si](F)(F)F + F >> C[Si](C)(C)N + F[Si](F)(F)F", "free_energy_at_25_C_kJ_per_mol": {"ωB97M-V": -30.5, "PBE0-D3(BJ)": -26.8, "r²SCAN-D4": -36.9, "LC-ωPBE-D3(BJ)": -22.7, "CCSD(T)": -35.7, "ωB97M-V in C-PCM": -35.3}, "energy_without_thermal_terms_by_ωB97M-V_kJ_per_mol": -21.9}, "other_saddles_or_held_points": {"about": "These are the structures' own B3LYP-D4 energies, with no thermal terms, above the reactants' complex. None is on the paths above.", "list": [{"between": ["the products' complex", "an adduct"], "is_a_saddle": true, "energy_kJ_per_mol": -37.8, "changing_bonds_ang": ["N–Si 3.05"]}, {"between": ["intermediate 2", "an adduct"], "is_a_saddle": true, "energy_kJ_per_mol": -33.2, "changing_bonds_ang": ["Si–F 3.02"]}, {"between": ["intermediate 7", "intermediate 2"], "is_a_saddle": true, "energy_kJ_per_mol": -31.4, "changing_bonds_ang": ["Si–O 3.01"]}, {"between": ["the reactants' complex", "intermediate 5"], "is_a_saddle": true, "energy_kJ_per_mol": 22.0, "changing_bonds_ang": ["Si–O 2.51"]}]}, "starts_in_the_search": 9049, "doubts": ["Some of these results are doubtful; see the notes after them."], "series": ["SiF₃ bound to N, in which what changes is the group that leaves", "SiF₃–NHSi(CH₃)₃ with each etchant"], "structures_ang": {"the separate cluster": ["C 0.979 1.943 -0.224", "Si 0.353 0.273 0.319", "C -1.317 0.399 1.140", "C 1.602 -0.570 1.416", "N 0.121 -0.733 -1.123", "Si -1.263 -1.390 -1.757", "F -0.970 -2.171 -3.116", "F -2.409 -0.329 -2.095", "F -2.012 -2.435 -0.807", "H 1.165 2.593 0.647", "H 1.925 1.844 -0.781", "H 0.248 2.445 -0.879", "H -1.234 1.020 2.047", "H -1.697 -0.590 1.446", "H -2.065 0.871 0.482", "H 2.554 -0.720 0.881", "H 1.809 0.040 2.311", "H 1.237 -1.556 1.747", "H 0.974 -0.933 -1.653"], "the reactants' complex": ["C 1.746 -1.031 1.228", "Si 1.783 0.123 -0.234", "C 2.731 -0.637 -1.650", "C 2.476 1.795 0.218", "N 0.098 0.387 -0.729", "Si -0.528 1.642 -1.618", "F 0.515 2.288 -2.641", "F -1.794 1.208 -2.483", "F -1.019 2.895 -0.757", "F -3.724 1.070 0.489", "F -3.998 -0.758 -0.854", "O -1.555 -2.048 2.177", "O -1.592 -1.995 -0.641", "O -1.495 0.686 1.893", "H 1.247 -1.978 0.969", "H 1.210 -0.583 2.080", "H 2.773 -1.265 1.552", "H 3.780 -0.822 -1.366", "H 2.282 -1.599 -1.948", "H 2.725 0.029 -2.529", "H 3.519 1.692 0.560", "H 2.477 2.485 -0.641", "H 1.895 2.258 1.032", "H -0.482 -0.476 -0.742", "H -3.869 0.150 -0.196", "H -2.426 -2.304 2.515", "H -1.563 -1.057 2.174", "H -2.474 -1.583 -0.785", "H -1.555 -2.123 0.333", "H -2.346 0.863 1.421", "H -0.837 0.686 1.173"], "saddle 1": ["C 1.065 -1.920 0.715", "Si 1.572 -0.515 -0.401", "C 2.616 -1.135 -1.819", "C 2.474 0.811 0.551", "N 0.045 0.161 -1.010", "Si -0.218 1.306 -2.212", "F 1.270 1.915 -2.446", "F -0.558 0.866 -3.715", "F -0.989 2.670 -1.875", "F -3.475 1.033 -0.030", "F -2.408 0.542 -1.990", "O -1.486 -0.257 3.353", "O -3.478 -1.238 1.585", "O -1.172 1.636 1.378", "H 1.954 -2.397 1.160", "H 0.509 -2.691 0.157", "H 0.424 -1.561 1.536", "H 3.553 -1.580 -1.442", "H 2.078 -1.907 -2.393", "H 2.883 -0.318 -2.508", "H 1.866 1.170 1.398", "H 3.423 0.419 0.955", "H 2.709 1.674 -0.092", "H -0.764 -0.434 -0.829", "H -2.961 0.797 -1.001", "H -1.270 0.438 2.682", "H -0.699 -0.820 3.393", "H -2.793 -0.988 2.242", "H -3.523 -0.463 0.990", "H -2.059 1.541 0.972", "H -0.586 1.246 0.700"], "intermediate 1": ["C 0.349 -2.617 1.436", "Si 0.045 -0.772 1.490", "C -1.788 -0.435 1.364", "C 0.732 -0.064 3.078", "N 0.896 -0.137 0.076", "Si 1.336 1.480 -0.323", "F 2.544 0.929 -1.429", "F 0.654 2.304 -1.570", "F 0.141 2.134 0.709", "F -2.554 0.762 -2.405", "F 2.487 2.314 0.488", "O -2.363 2.757 -0.448", "O 1.429 -0.114 -3.746", "O -0.724 -0.772 -2.200", "H -0.045 -3.058 0.506", "H -0.147 -3.117 2.285", "H 1.427 -2.846 1.492", "H -2.198 -0.825 0.419", "H -2.009 0.641 1.415", "H -2.317 -0.933 2.194", "H 1.814 -0.258 3.157", "H 0.573 1.024 3.137", "H 0.239 -0.528 3.950", "H -1.503 2.568 -0.028", "H 1.569 -0.813 -0.290", "H -0.258 -0.583 -1.344", "H -2.448 2.067 -1.134", "H 1.948 0.245 -2.996", "H 1.947 -0.864 -4.075", "H -1.752 0.107 -2.327", "H -0.023 -0.597 -2.881"], "saddle 2": ["C -0.896 -0.795 3.035", "Si -1.174 0.180 1.471", "C -2.829 -0.227 0.715", "C -1.008 2.012 1.759", "N 0.019 -0.336 0.209", "Si 1.708 -0.741 0.548", "F 2.148 -1.746 1.757", "F 1.628 -2.081 -0.507", "F 1.858 0.582 1.575", "F 2.917 -0.132 -0.386", "F 0.533 0.465 -3.648", "O 3.166 0.284 -3.240", "O 0.225 -2.111 -2.976", "O -0.072 1.475 -1.549", "H -1.698 -0.569 3.757", "H 0.066 -0.546 3.506", "H -0.916 -1.878 2.834", "H -3.644 0.068 1.396", "H -2.923 -1.307 0.518", "H -2.971 0.310 -0.238", "H -1.163 2.577 0.827", "H -0.018 2.269 2.162", "H -1.772 2.338 2.484", "H 0.006 0.646 -0.712", "H 0.568 2.177 -1.344", "H 2.202 0.360 -3.441", "H 3.187 0.105 -2.285", "H 0.733 -2.166 -2.147", "H 0.322 -1.168 -3.252", "H -0.404 -1.092 -0.339", "H 0.201 1.050 -2.490"], "intermediate 2": ["C -1.538 -0.993 1.969", "Si -1.011 0.493 0.991", "C -2.199 0.913 -0.373", "C -0.603 1.961 2.051", "N 0.555 0.035 0.124", "Si 2.029 -0.413 1.071", "F 2.027 -0.310 2.699", "F 1.479 -2.004 1.189", "F 2.577 1.172 0.973", "F 3.352 -0.931 0.275", "F -0.127 -1.704 -1.778", "O -0.044 0.176 -3.522", "O 0.945 2.097 -1.855", "O 1.457 -3.675 -1.153", "H -2.522 -0.796 2.426", "H -0.827 -1.223 2.777", "H -1.632 -1.880 1.322", "H -1.819 1.742 -0.990", "H -3.164 1.223 0.062", "H -2.380 0.046 -1.026", "H -0.184 2.781 1.445", "H 0.120 1.707 2.841", "H -1.522 2.330 2.536", "H 0.786 0.849 -0.488", "H 1.694 -3.372 -0.261", "H -0.955 0.364 -3.793", "H 0.602 1.458 -2.531", "H 1.876 2.234 -2.087", "H -0.113 -0.586 -2.872", "H 0.298 -0.737 -0.560", "H 0.841 -2.956 -1.461"], "saddle 3": ["C 1.190 2.073 -1.989", "Si 1.142 0.567 -0.902", "C 2.055 0.803 0.699", "C 1.733 -0.948 -1.807", "N -0.610 0.183 -0.490", "Si -1.904 1.505 -0.080", "F -2.996 0.281 0.052", "F -1.950 2.076 -1.596", "F -0.754 2.265 0.801", "F -3.041 2.558 0.523", "F -0.552 -1.609 1.586", "O -1.854 0.273 2.870", "O 1.697 -2.938 1.566", "O -2.671 -2.657 0.410", "H 2.236 2.259 -2.286", "H 0.598 1.926 -2.905", "H 0.818 2.969 -1.470", "H 3.129 0.927 0.483", "H 1.940 -0.074 1.354", "H 1.707 1.694 1.240", "H 1.145 -1.120 -2.724", "H 1.654 -1.846 -1.172", "H 2.789 -0.828 -2.097", "H -1.000 -0.379 -1.257", "H -0.576 -0.498 0.311", "H -2.783 0.000 2.841", "H -1.362 -0.478 2.451", "H 2.310 -2.403 1.041", "H 0.851 -2.416 1.568", "H -3.082 -1.834 0.101", "H -1.858 -2.333 0.876"], "intermediate 3": ["C 1.319 1.155 -0.577", "Si -0.433 1.044 -1.187", "C -1.339 2.640 -0.847", "C -0.577 0.582 -2.982", "N -1.322 -0.200 -0.192", "Si -0.955 -2.117 -0.242", "F -2.336 -2.310 0.718", "F -0.656 -3.775 -0.228", "F 0.477 -1.836 -1.088", "F -1.856 -2.213 -1.665", "F -0.689 -0.003 2.623", "O 2.607 -1.502 1.511", "O 1.805 0.558 3.129", "O -0.008 -1.943 1.331", "H 1.349 1.310 0.512", "H 1.891 0.249 -0.818", "H 1.813 2.019 -1.054", "H -2.396 2.574 -1.155", "H -0.875 3.470 -1.405", "H -1.309 2.894 0.225", "H -0.168 1.396 -3.603", "H -0.025 -0.341 -3.210", "H -1.631 0.437 -3.266", "H -2.319 -0.121 -0.422", "H -1.269 0.100 0.797", "H 2.439 -0.727 2.107", "H 2.991 -1.121 0.707", "H 0.828 0.397 3.000", "H 1.969 0.401 4.071", "H -0.310 -1.155 1.950", "H 0.987 -1.860 1.261"], "saddle 4": ["C -0.867 -2.740 -1.744", "Si -1.117 -1.230 -0.655", "C -2.886 -0.644 -0.820", "C -0.715 -1.695 1.112", "N -0.095 0.106 -1.091", "Si -0.172 3.057 0.311", "F -0.233 4.573 0.921", "F -1.600 2.778 -0.458", "F 0.477 3.558 -1.158", "F 3.005 1.545 -0.840", "F -0.831 2.359 1.698", "O 1.307 2.324 0.654", "O 3.080 -0.874 0.540", "O 1.752 0.483 2.551", "H -1.528 -3.569 -1.437", "H 0.175 -3.099 -1.686", "H -1.085 -2.507 -2.800", "H -3.592 -1.466 -0.613", "H -3.102 0.178 -0.119", "H -3.086 -0.280 -1.842", "H -1.307 -2.568 1.432", "H -0.931 -0.863 1.802", "H 0.351 -1.957 1.216", "H 0.911 0.010 -0.974", "H -0.285 0.595 -1.964", "H 2.261 1.927 -0.231", "H 1.351 1.705 1.433", "H 3.120 -0.100 -0.059", "H 2.471 -1.491 0.106", "H 0.957 -0.007 2.810", "H 2.214 -0.107 1.906"], "the products' complex": ["C -2.318 1.337 -2.250", "Si -0.631 1.358 -1.478", "C -0.531 2.387 0.062", "C 0.731 1.706 -2.690", "N -0.325 -0.361 -0.900", "Si 2.163 -1.121 1.880", "F 3.058 0.202 2.490", "F 1.234 -2.438 1.255", "F 2.129 -1.844 3.429", "F 0.687 -0.297 2.303", "F 3.606 -1.975 1.538", "O -1.838 -0.873 1.527", "O -1.145 -3.593 1.726", "O 2.130 -0.415 0.268", "H -2.577 2.342 -2.621", "H -3.085 1.034 -1.518", "H -2.354 0.639 -3.103", "H 0.461 2.300 0.531", "H -0.705 3.448 -0.182", "H -1.292 2.076 0.796", "H 0.697 1.003 -3.538", "H 0.630 2.729 -3.089", "H 1.718 1.623 -2.208", "H 0.646 -0.435 -0.466", "H -0.994 -0.640 -0.153", "H -1.808 -1.851 1.613", "H -0.975 -0.599 1.907", "H -0.235 -3.232 1.620", "H -1.176 -3.933 2.632", "H -0.388 -1.059 -1.650", "H 2.488 0.483 0.268"], "held point 1": ["C -1.658 -1.417 -2.082", "Si 0.001 -0.650 -1.721", "C 1.367 -1.656 -2.498", "C 0.069 1.135 -2.247", "N 0.232 -0.625 0.049", "Si 0.515 -1.901 1.080", "F -0.125 -3.228 0.466", "F -0.124 -1.737 2.530", "F 2.041 -2.285 1.353", "F -1.292 2.361 2.633", "F -0.204 1.190 4.299", "O -2.455 0.552 1.008", "O 0.803 2.696 1.003", "O 2.001 0.705 2.613", "H -1.829 -1.458 -3.171", "H -1.715 -2.445 -1.691", "H -2.474 -0.831 -1.629", "H 1.251 -1.684 -3.594", "H 1.352 -2.697 -2.133", "H 2.355 -1.226 -2.267", "H 1.050 1.580 -2.014", "H -0.093 1.221 -3.334", "H -0.711 1.724 -1.739", "H -0.028 2.629 1.533", "H -0.720 1.731 3.550", "H -1.677 0.092 0.644", "H -2.064 1.223 1.614", "H 0.574 0.275 0.399", "H 0.530 2.580 0.081", "H 1.303 0.754 3.295", "H 1.726 1.392 1.970"], "intermediate 4": ["C 0.964 2.247 -0.268", "Si -0.102 1.262 -1.447", "C 0.866 0.880 -3.002", "C -1.639 2.237 -1.880", "N -0.524 -0.309 -0.766", "Si -1.669 -0.693 0.457", "F -1.840 -2.299 -0.050", "F -3.289 -0.483 0.285", "F -1.563 0.839 1.165", "F 1.735 -3.637 1.287", "F -0.339 -3.611 2.314", "O 0.818 -0.037 3.037", "O 1.991 -0.939 0.744", "O -1.142 -1.329 2.002", "H 1.221 3.220 -0.720", "H 1.905 1.721 -0.043", "H 0.440 2.438 0.681", "H 0.260 0.300 -3.718", "H 1.773 0.297 -2.772", "H 1.181 1.811 -3.502", "H -2.278 1.672 -2.579", "H -1.370 3.192 -2.362", "H -2.235 2.466 -0.983", "H 1.959 -1.909 0.879", "H -0.396 -1.070 -1.435", "H -0.460 -0.765 2.519", "H 1.183 -0.467 3.826", "H 1.405 -0.317 2.284", "H 1.201 -0.742 0.192", "H 0.797 -3.647 1.757", "H -0.854 -2.330 2.099"], "saddle 5": ["C 0.918 2.278 -0.233", "Si -0.110 1.261 -1.419", "C 0.905 0.870 -2.944", "C -1.643 2.214 -1.914", "N -0.524 -0.303 -0.724", "Si -1.676 -0.683 0.509", "F -1.834 -2.296 -0.029", "F -3.301 -0.492 0.305", "F -1.604 0.889 1.153", "F 1.697 -3.564 1.225", "F -0.284 -3.672 2.364", "O 0.827 -0.154 2.887", "O 1.967 -0.945 0.738", "O -1.158 -1.255 2.039", "H 1.194 3.238 -0.704", "H 1.850 1.756 0.038", "H 0.365 2.497 0.692", "H 0.329 0.266 -3.664", "H 1.816 0.308 -2.680", "H 1.216 1.798 -3.453", "H -2.256 1.628 -2.620", "H -1.370 3.162 -2.408", "H -2.267 2.454 -1.039", "H 1.930 -1.926 0.855", "H -0.408 -1.066 -1.393", "H -0.160 -0.644 2.574", "H 1.162 -0.600 3.684", "H 1.436 -0.426 2.100", "H 1.189 -0.736 0.166", "H 0.728 -3.632 1.785", "H -0.936 -2.227 2.109"], "intermediate 5": ["C 0.880 1.574 0.267", "Si -0.642 1.166 -0.737", "C -1.791 2.641 -0.775", "C -0.183 0.677 -2.478", "N -1.592 -0.128 0.047", "Si -0.935 -1.562 0.823", "F -2.148 -1.536 2.014", "F -1.473 -3.039 0.338", "F 0.285 -1.679 -0.391", "F -3.235 -0.962 -1.694", "F -0.049 -1.167 4.422", "O 2.890 -1.538 1.628", "O 2.877 -1.358 -1.125", "O 0.228 -1.508 2.027", "H 0.608 1.839 1.301", "H 1.584 0.730 0.303", "H 1.404 2.436 -0.179", "H -2.709 2.416 -1.343", "H -1.297 3.501 -1.255", "H -2.085 2.945 0.244", "H 0.347 1.513 -2.967", "H 0.476 -0.203 -2.495", "H -1.080 0.451 -3.076", "H -2.554 -0.639 -1.008", "H -2.289 0.297 0.664", "H 3.264 -0.743 2.038", "H 3.039 -1.423 0.659", "H 1.905 -1.404 -1.016", "H 3.046 -0.465 -1.463", "H 0.035 -1.312 3.434", "H 1.196 -1.519 1.795"], "saddle 6": ["C -0.532 1.941 -1.613", "Si 0.663 1.795 -0.190", "C 0.110 2.865 1.237", "C 2.395 2.253 -0.713", "N 0.626 0.122 0.466", "Si 1.551 -1.240 -0.202", "F 1.164 -0.757 -1.779", "F 3.148 -1.050 -0.541", "F 1.977 -1.753 1.380", "F -2.432 -2.013 2.386", "F -2.856 -3.873 1.096", "O -1.862 -2.630 -1.173", "O -1.833 -0.536 0.432", "O 0.833 -2.725 -0.516", "H -0.242 1.290 -2.451", "H -0.546 2.983 -1.974", "H -1.556 1.676 -1.305", "H 0.799 2.777 2.093", "H -0.899 2.580 1.578", "H 0.079 3.925 0.933", "H 3.109 2.104 0.114", "H 2.733 1.655 -1.573", "H 2.428 3.316 -1.003", "H 0.784 0.164 1.478", "H -2.666 -3.023 1.721", "H -2.258 -3.211 -0.489", "H -0.891 -2.760 -1.064", "H -2.049 -1.044 1.284", "H -1.926 -1.238 -0.288", "H 0.881 -3.343 0.229", "H -0.729 -0.249 0.447"], "intermediate 6": ["C 0.332 2.350 -1.663", "Si 0.578 1.559 -0.003", "C -0.578 2.230 1.287", "C 2.345 1.555 0.560", "N 0.073 -0.207 -0.201", "Si 0.950 -1.310 -1.366", "F -0.187 -0.905 -2.559", "F 2.129 -0.652 -2.289", "F 2.081 -1.641 -0.164", "F -2.652 -0.876 2.171", "F -0.425 -1.414 2.293", "O -0.158 -3.889 1.181", "O -2.806 -0.164 -0.440", "O 0.549 -2.923 -1.433", "H 1.009 1.926 -2.420", "H 0.537 3.431 -1.588", "H -0.705 2.223 -2.012", "H -0.469 1.687 2.239", "H -1.627 2.155 0.962", "H -0.351 3.293 1.472", "H 2.464 0.965 1.483", "H 3.018 1.144 -0.207", "H 2.660 2.590 0.773", "H 0.091 -0.639 0.747", "H -1.596 -1.130 2.247", "H -0.254 -3.017 1.622", "H 0.101 -3.660 0.266", "H -2.864 -0.442 0.502", "H -3.159 -0.912 -0.944", "H -0.147 -3.139 -2.071", "H -0.940 -0.191 -0.448"], "saddle 7": ["C -1.996 0.014 2.071", "Si -0.838 -1.077 1.104", "C -1.776 -2.279 0.044", "C 0.448 -1.840 2.204", "N 0.023 0.089 -0.024", "Si 1.344 -0.488 -1.249", "F 2.450 -0.123 -2.426", "F 2.469 -0.086 -0.080", "F 0.131 -0.485 -2.410", "F 2.479 3.134 -3.140", "F 1.157 2.066 -1.518", "O 1.157 2.748 1.053", "O -1.496 2.316 -1.587", "O 1.467 -2.133 -1.028", "H -2.711 0.525 1.405", "H -2.573 -0.590 2.791", "H -1.441 0.781 2.636", "H -2.422 -2.903 0.684", "H -2.424 -1.741 -0.667", "H -1.110 -2.944 -0.525", "H -0.047 -2.456 2.973", "H 1.029 -1.058 2.719", "H 1.144 -2.479 1.642", "H -0.707 0.587 -0.555", "H 1.917 2.656 -2.445", "H 2.049 2.646 1.415", "H 1.262 2.618 0.082", "H -0.514 2.312 -1.674", "H -1.822 2.035 -2.455", "H 0.439 0.824 0.568", "H 0.910 -2.669 -1.609"], "intermediate 7": ["C -1.217 0.780 -2.582", "Si -0.655 1.322 -0.896", "C -2.081 2.032 0.075", "C 0.786 2.493 -0.892", "N -0.179 -0.175 0.042", "Si 1.287 -1.344 -0.462", "F 1.626 -0.428 -1.839", "F 2.334 -0.332 0.445", "F 2.545 -2.426 -0.788", "F 0.178 -2.274 -1.350", "F 0.744 -1.429 3.270", "O -1.757 -3.204 1.128", "O 1.716 1.141 2.715", "O 0.882 -2.282 1.034", "H -1.995 0.003 -2.499", "H -0.386 0.380 -3.178", "H -1.655 1.638 -3.118", "H -2.917 1.317 0.139", "H -1.773 2.295 1.101", "H -2.454 2.949 -0.412", "H 1.632 2.102 -1.473", "H 1.126 2.685 0.139", "H 0.475 3.457 -1.328", "H -1.012 -0.772 0.103", "H -0.017 0.122 1.011", "H -0.822 -2.908 1.051", "H -2.018 -3.414 0.220", "H 2.054 0.809 1.862", "H 1.322 0.335 3.102", "H 1.416 -3.089 1.086", "H 0.816 -1.782 2.295"], "saddle 8": ["C 1.285 0.940 1.720", "Si 1.758 -0.277 0.378", "C 2.193 -1.949 1.096", "C 3.250 0.402 -0.542", "N 0.374 -0.510 -0.645", "Si -2.397 -1.250 0.902", "F -3.804 -1.709 1.599", "F -3.137 -1.023 -0.614", "F -1.692 -2.603 0.293", "F -1.505 -1.462 2.318", "F 0.233 3.268 -1.191", "O -2.185 0.081 -2.935", "O -2.181 0.413 0.981", "O -1.904 2.119 -1.110", "H 0.874 1.866 1.285", "H 0.529 0.515 2.398", "H 2.167 1.216 2.323", "H 2.414 -2.675 0.295", "H 1.365 -2.352 1.701", "H 3.086 -1.879 1.739", "H 3.020 1.380 -0.997", "H 3.560 -0.282 -1.351", "H 4.110 0.538 0.136", "H 0.392 -1.277 -1.315", "H -0.647 2.769 -1.148", "H -2.557 -0.447 -2.198", "H -2.908 0.162 -3.576", "H -0.063 0.302 -1.074", "H -1.638 0.695 1.731", "H -1.999 1.526 -0.319", "H -1.994 1.503 -1.878"]}, "notes_on_the_results": {"doubts": ["The highest point of the climb is the reactants' complex, and no saddle, so the barrier is only a rough one."]}, "run_times": ["search by a learned potential (OrbMol-v2) plus a model of solvation (31 atoms): 936 s on 32 vCPUs (AMD EPYC).", "convergence of saddles, with the descents to their ends, by B3LYP-D4 in C-PCM water, in PySCF, 13 runs (31 atoms): 225 to 1,198 s each on 16 vCPUs (AMD EPYC, Intel Xeon).", "relaxation of the lowest candidates by B3LYP-D4 in C-PCM water, in PySCF, 13 runs (31 atoms): 48 to 1,001 s each on 16 vCPUs (AMD EPYC, Intel Xeon).", "vibrations by B3LYP-D4 in C-PCM water, in PySCF, 19 runs (31 atoms): 672 to 1,327 s each on 32 vCPUs (AMD EPYC, Intel Xeon).", "def2-TZVPD single points in PySCF, in four functionals in SMD water, and in ωB97M-V also in C-PCM and a vacuum, 21 runs (31 atoms): 546 to 1,399 s each on 8 vCPUs (AMD EPYC, Intel Xeon).", "search by a learned potential (OrbMol-v2) plus a model of solvation, 3 runs (12 to 19 atoms): 29 to 333 s each on 16 vCPUs (AMD EPYC).", "relaxation of the lowest candidates by B3LYP-D4 in C-PCM water, in PySCF (19 atoms): 197 s on 8 vCPUs (Intel Xeon).", "vibrations by B3LYP-D4 in C-PCM water, in PySCF (19 atoms): 303 s on 16 vCPUs (Intel Xeon).", "relaxation of the lowest candidates by B3LYP-D4 in C-PCM water, in PySCF, 4 runs (2 to 16 atoms): 12 to 105 s each on 4 vCPUs (AMD EPYC, Intel Xeon).", "vibrations by B3LYP-D4 in C-PCM water, in PySCF, 4 runs (2 to 16 atoms): 7 to 258 s each on 4 vCPUs (AMD EPYC).", "search by a learned potential (OrbMol-v2) plus a model of solvation, 2 runs (2 to 5 atoms): 11 to 22 s each on 4 vCPUs (AMD EPYC, Intel Xeon).", "def2-TZVPD single points in PySCF, in four functionals in SMD water, and in ωB97M-V also in C-PCM and a vacuum, 5 runs (2 to 19 atoms): 11 to 369 s each on 4 vCPUs (AMD EPYC, Intel Xeon)."]}